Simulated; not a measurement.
{"formula": "RbAlF4", "space_group": "P4/mmm", "property": "orbital make-up of the electronic states", "method": {"name": "r²SCAN, with Löwdin's projections of the states", "program": "our DFT code", "known_error": "In our tests on 61 crystals, our DFT code and VASP agreed within 0.05 eV on a centre and 1 point on a share nine times in ten, but another choice of orbitals often changes a share by 10 to 60% of itself, and typically moves a centre by 0.1 eV, or by 0.3 for an early metal's d and 0.7 for a metal's p."}, "notes": ["Our DFT code projects the states on free atoms' orbitals, made orthogonal by Löwdin's method, and our own script averages over energy, so counts and shares are approximate.", "A shell's centre is the mean energy of the middle 80% of its filled states, over all its element's atoms, and its marks are the means around their 10% and 90% points. Its count includes its share of the bonds, so a formally empty shell has one too.", "What a shell has below the lowest energy that is counted, as in the 2s bands of N, O and F, is left out, so its count can be short.", "Energies are from the valence-band top, and states are counted down to −12 eV, or −17 for Rb 4p. A shell may have gaps between its marks, so its centre is a mean and needn't be a level. Weight in a distant band can pull a mark far out, and the centre too.", "The shares of the highest filled and the lowest empty state are means over any states that are degenerate with them. Those within 0.3 eV can differ, since a flatter band nearby can outweigh that state.", "These states are calculated without spin–orbit coupling, which would split Rb 4p.", "The remaining notes are on the crystal's structure and ground state.", "A measured crystal that otherwise matches it is reported with a distortion to a lower symmetry, which the calculated one lacks.", "The gap of a halide in r²SCAN is typically 25 to 35% too narrow, by our tests."], "caution": "Some of these results are doubtful; see the notes after them.", "structure": {"cell": {"a": 3.658, "c": 6.267}, "sites": [["Rb", "1a", 0, 0, 0], ["Al", "1d", 0.5, 0.5, 0.5], ["F", "2e", 0, 0.5, 0.5], ["F", "2h", 0.5, 0.5, 0.2186]], "relaxed_in": "r²SCAN", "starting_structure": "a calculated one from the Materials Project"}, "values": {"filled_shells": {"Rb 4p": {"electrons_per_atom": 6.0, "centre_eV": -6.8, "lower_mark_eV": -7.2, "upper_mark_eV": -6.4}, "Al 3p": {"electrons_per_atom": 0.5, "centre_eV": -3.5, "lower_mark_eV": -5.4, "upper_mark_eV": -1.4}, "F 2p": {"electrons_per_atom": 5.7, "centre_eV": -1.68, "lower_mark_eV": -4.2, "upper_mark_eV": -0.3}}, "shares_within_0.3_eV_of_the_valence_band_top_percent": {"F 2p": 99, "the rest": 1}, "shares_within_0.3_eV_of_the_conduction_band_bottom_percent": {"Al 3p": 1, "F 2p": 1, "the rest": 97}, "shares_of_the_highest_filled_state_percent": {"F 2p": 99, "the rest": 1}, "shares_of_the_lowest_empty_state_percent": {"the rest": 100}}, "ground_state": {"method": "r²SCAN", "program": "our DFT code", "energy_above_hull_meV_per_atom": 0, "magnetic_order": "none"}, "notes_on_the_results": {"notes": ["The highest energy at which Rb 4p holds most of the states is −6.30 eV, with no empty range between that and the next filled states.", "The rest of the states lies in shells that aren't named, such as most elements' outer s, or in no orbital, as between the atoms. At the conduction-band bottom it is so large that the named shells are a poor description. Most metals' empty p shells aren't projected on, so their neighbours' counts and shares take in part of that weight."]}, "run_times": {"this_property": ["Our DFT code, r²SCAN single point with density of states (6 atoms, 196 k-points, 2,025-point k-mesh for the density of states): 8 s on 4 vCPUs (AMD EPYC)."]}}